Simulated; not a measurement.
{"formula": "MgHfPdZn", "space_group": "F-43m", "property": "orbital make-up of the electronic states", "method": {"name": "r²SCAN, with Löwdin's projections of the states", "program": "our DFT code", "known_error": "In our tests on 61 crystals, our DFT code and VASP agreed within 0.05 eV on a centre and 1 point on a share nine times in ten, but another choice of orbitals often changes a share by 10 to 60% of itself, and typically moves a centre by 0.1 eV, or by 0.3 for an early metal's d and 0.7 for a metal's p."}, "notes": ["Our DFT code projects the states on free atoms' orbitals, made orthogonal by Löwdin's method, and our own script averages over energy, so counts and shares are approximate.", "A shell's centre is the mean energy of the middle 80% of its filled states, over all its element's atoms, and its marks are the means around their 10% and 90% points. Its count includes its share of the bonds, so a formally empty shell has one too.", "In our tests against measurement (in arXiv:1505.05245 and arXiv:2007.11150), r²SCAN put the d states of Zn and Cd 1.6 to 3.2 eV too high.", "Energies are from the Fermi level, and states are counted down to −12 eV, or −17 for Hf 5d and Zn 3d. A shell may have gaps between its marks, so its centre is a mean and needn't be a level. Weight in a distant band can pull a mark far out, and the centre too.", "Densities of states are of both spins, and are converged to about 5%, except beside narrow peaks and in dips. Those at the Fermi level are averaged over about 0.1 eV, so beside a steep edge they take in its tail.", "The rest of the states lies in shells that aren't named, such as most elements' outer s, or in no orbital, as between the atoms. Most metals' empty p shells aren't projected on, so their neighbours' counts and shares take in part of that weight.", "These states are calculated without spin–orbit coupling, which would split Hf 5d."], "values": {"filled_shells": {"Hf 5d": {"electrons_per_atom": 3.6, "centre_eV": -2.09, "lower_mark_eV": -5.2, "upper_mark_eV": -0.2}, "Pd 4d": {"electrons_per_atom": 9.3, "centre_eV": -3.6, "lower_mark_eV": -4.5, "upper_mark_eV": -2.4}, "Zn 3d": {"electrons_per_atom": 9.9, "centre_eV": -7.45, "lower_mark_eV": -7.5, "upper_mark_eV": -7.4}}, "states_at_the_fermi_level_per_eV_per_atom": 0.48, "mean_states_per_eV_per_atom_in_ranges_from_the_fermi_level": {"−1.5 to 0 eV": 0.55, "−0.3 to 0 eV": 0.6, "0 to 0.3 eV": 0.31, "0 to 1.5 eV": 0.31}, "shares_at_the_fermi_level_percent": {"Hf 5d": 63, "Pd 4d": 11, "Zn 3d": 1, "the rest": 25}, "states_at_the_fermi_level_per_eV_per_atom_of_its_element": {"Hf 5d": 1.22, "Pd 4d": 0.2, "Zn 3d": 0.019}}, "structure": {"cell": {"a": 6.475}, "sites": [["Mg", "4a", 0, 0, 0], ["Hf", "4b", 0.5, 0.5, 0.5], ["Pd", "4c", 0.25, 0.25, 0.25], ["Zn", "4d", 0.75, 0.75, 0.75]], "relaxed_in": "r²SCAN", "starting_structure": "a calculated one from the Alexandria database"}, "ground_state": {"method": "r²SCAN", "program": "our DFT code", "energy_above_hull_meV_per_atom": 31, "magnetic_order": "none"}, "notes_on_the_results": {"notes": ["Within 1.5 eV of the Fermi level the density of states, per eV and atom and averaged over about 0.1 eV, is highest (0.65) at −1.00 eV. It stays above half of that from −2.18 to +0.13 eV, which reaches beyond those 1.5 eV. Within 1.5 eV of the Fermi level it is lowest (0.20) at +0.35 eV."]}, "run_times": {"this_property": ["Our DFT code, r²SCAN single point with density of states (4 atoms, 10×10×10 k-mesh, 18×18×18 k-mesh for the density of states): 24 s on 4 vCPUs (AMD EPYC)."]}}